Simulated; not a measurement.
{"formula": "Cu6OF11", "space_group": "P1", "property": "magnetic ground state among collinear orders", "method": {"name": "r²SCAN", "program": "dft", "known_error": "On insulators without a U in our tests, it told rightly whether a magnet has a net moment or is an antiferromagnet in 124 of 135, missed measured ordered moments by 0.4 μB on average, and gave an order to 9 of 22 that really have none. Its competing phases and elements may have used any of our builds. Put on one zero, their energies agreed within 0.13 meV per atom in nine of ten, but about one magnetic run in fifty ended in another state."}, "notes": ["The moments are spins alone, and a site's is that within a sphere whose radius is about 0.4 of its atom's shortest bond.", "A label such as Cu1 counts that element's sites, in the structure's order."], "caution": "Some of these results are doubtful; see the notes after them.", "structure": {"cell": {"a": 4.556, "b": 4.553, "c": 9.775, "alpha": 89.25, "beta": 83.42, "gamma": 88.6}, "sites": [["Cu", "1a", 0, 0, 0], ["Cu", "1a", -0.0008, 0.9961, 0.3429], ["Cu", "1a", 0.4613, 0.5301, 0.4944], ["Cu", "1a", 0.4943, 0.495, 0.8278], ["Cu", "1a", 0.5017, 0.4969, 0.1662], ["Cu", "1a", 0.9957, 0.9961, 0.6551], ["O", "1a", 0.1879, 0.8314, 0.498], ["F", "1a", 0.2067, 0.8048, 0.8449], ["F", "1a", 0.2086, 0.8015, 0.1845], ["F", "1a", 0.2635, 0.3248, 0.6472], ["F", "1a", 0.2794, 0.3012, 0.3145], ["F", "1a", 0.2887, 0.2987, 0.9854], ["F", "1a", 0.699, 0.6984, 0.6758], ["F", "1a", 0.6982, 0.7156, 0.344], ["F", "1a", 0.714, 0.6984, 0.0159], ["F", "1a", 0.7583, 0.223, 0.4778], ["F", "1a", 0.7849, 0.1893, 0.8152], ["F", "1a", 0.7992, 0.193, 0.1612]], "relaxed_in": "r²SCAN", "starting_structure": "a calculated one from the Materials Project"}, "values": {"magnetic_order": "ferrimagnetic", "kind_of_order_is_decided_in_this_method": false, "net_moment_μB_per_formula_unit": 1.0, "magnetisation_T": 0.058, "site_moments_μB": {"Cu1": 0.76, "Cu2": 0.96, "Cu3": -0.5, "Cu4": -0.73, "Cu5": -0.72, "Cu6": 0.72, "O": 0.3, "F7": 0.05, "F9": 0.05}, "list_of_orders": [{"order": "the ground state's order (spins opposed in none of the Cu2–Cu6 pairs at 3.05 Å, none of the Cu3–Cu5 pairs at 3.20 Å, all of the Cu3–Cu6 pairs at 3.25 Å, none of the Cu3–Cu4 pairs at 3.28 Å, none of the Cu1–Cu2 pairs at 3.35 Å, all of the Cu2–Cu3 pairs at 3.47 Å, all of the Cu4–Cu6 pairs at 3.49 Å and all of the Cu1–Cu4 pairs at 3.50 Å)", "energy_meV_per_magnetic_atom": -47}, {"order": "spins opposed in all of the Cu2–Cu6 pairs at 3.05 Å, all of the Cu3–Cu5 pairs at 3.20 Å, all of the Cu3–Cu6 pairs at 3.25 Å, all of the Cu3–Cu4 pairs at 3.28 Å, all of the Cu1–Cu2 pairs at 3.35 Å, all of the Cu2–Cu3 pairs at 3.47 Å, all of the Cu4–Cu6 pairs at 3.49 Å and all of the Cu1–Cu4 pairs at 3.50 Å", "energy_meV_per_magnetic_atom": -41}, {"order": "spins opposed in none of the Cu2–Cu6 pairs at 3.05 Å, none of the Cu3–Cu5 pairs at 3.20 Å, all of the Cu3–Cu6 pairs at 3.25 Å, all of the Cu3–Cu4 pairs at 3.28 Å, none of the Cu1–Cu2 pairs at 3.35 Å, all of the Cu2–Cu3 pairs at 3.47 Å, none of the Cu4–Cu6 pairs at 3.49 Å and all of the Cu1–Cu4 pairs at 3.50 Å", "energy_meV_per_magnetic_atom": -41}, {"order": "parallel spins", "energy_meV_per_magnetic_atom": 0}]}, "ground_state": {"method": "r²SCAN", "program": "dft", "energy_above_hull_meV_per_atom": 39}, "notes_on_the_results": {"notes": ["By their coarse meshes of k-points, the list's energies can be several meV off.", "The magnetic order is undecided, since the lowest states are too close to rank with confidence. One of them has opposed spins and no net moment, and the values are for another. Spins are parallel out to 3.20 Å, and opposed in all of the Cu3–Cu6 pairs at 3.25 Å and in none of the Cu3–Cu4 pairs at 3.28 Å. The pairs that F bridges at over 140° are Cu–F–Cu at 3.62 Å (142°), all opposed.", "This is the lowest state found from 66 collinear starts. The list's distances and energies, per Cu, are from rougher runs with fewer k-points, on one structure close to the final one. With the two compared states relaxed and with the full k-points, this state lies 26 meV per Cu below parallel spins. The list leaves out further states, from −40 up.", "Without a U, the gap in r²SCAN of a compound with moments on an open d shell can be several times too narrow."]}}